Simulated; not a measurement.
{"formula": "Mg2Rh5InB2", "space_group": "P4/mbm", "property": "optical response and colour of a metal", "method": {"name": "r²SCAN", "program": "dft", "known_error": "In our tests on 21 metals, its reflectance near 633 nm missed the measured one by 4 percentage points in the median, but by 19 to 28 in copper, TiN and AuAl₂, and in an earlier test by 38 in VN."}, "notes": ["The spectrum is that of independent particles, without local fields or spin–orbit coupling. The free electrons' damping isn't calculated, but taken as 0.1 eV. The transitions between bands are smeared by 0.1 eV, and their lifetimes, which would smooth peaks and dips, are left out.", "A reflectance is a flat surface's at normal incidence, and the colour is that of its mirror reflection in daylight. They and ε are means over polarisations. The film is free-standing and has that mean ε, and the sunlight is AM1.5G. The sphere is far smaller than the wavelength, and a value for a range is a mean over photon energy.", "The lowest plasmon is taken as the first energy at which ε₁ rises through zero with an ε₂ under 2, or under 5 if that zero is sharp. The strongest peak of energy loss can lie far higher. Over 8 eV ε₁ often grazes zero, so the plasmon can be many eV wide, and another zero could have counted. Its energy hasn't been tested against measurement."], "structure": {"cell": {"a": 9.555, "c": 2.954}, "sites": [["Mg", "4g", 0.177, 0.677, 0], ["Rh", "2c", 0, 0.5, 0.5], ["Rh", "8j", 0.0709, 0.2247, 0.5], ["In", "2a", 0, 0, 0], ["B", "4g", 0.3767, 0.8767, 0]], "relaxed_in": "r²SCAN", "starting_structure": "a calculated one from the Alexandria database"}, "values": {"unscreened_plasma_energy_of_free_electrons_eV": 4.05, "least_unscreened_plasma_energy_over_polarisations_eV": 3.2, "polarisation_of_plasmon_and_onset": "along c", "lowest_plasmon_eV": 16.38, "interband_onset_eV": null, "reflectance_percent": {"450 nm": 46, "550 nm": 52, "633 nm": 50, "650 nm": 50}, "permittivity_at_633_nm": {"ε1": 1.9, "ε2": 18}, "interband_ε2": {"0.5 eV": 60, "0.75 eV": 47, "1 eV": 24, "1.25 eV": 18, "1.5 eV": 15, "2 eV": 17, "3 eV": 11, "5 eV": 7.0}, "colour_CIELAB": {"L*": 76, "a*": -3, "b*": 5, "C*": 6}, "sunlight_absorbed_by_an_opaque_piece_percent": 44, "daylight_through_a_10_nm_film_percent": 27, "width_of_hyperbolic_range_eV": 0.0, "absorption_of_a_small_sphere_in_water_um2_per_um3": {"400 to 700 nm": 18, "700 to 1350 nm": 7.1}, "mean_interband_ε2_from_800_to_2500_nm": 31}, "ground_state": {"method": "r²SCAN", "program": "dft", "energy_above_hull_meV_per_atom": 0, "magnetic_order": "none"}, "notes_on_the_results": {"notes": ["The free electrons' plasma energy is 4.05 eV (3.2 across c and 5.4 along c). The plasmon is given for light polarised along c, where the crystal conducts best. That polarisation's ε₁ first rises through zero at 1.87 eV, but with an ε₂ of 13 that is too damped to count as a plasmon. The lowest zero that is sharp, or has little loss, is the plasmon at 16.38 eV.", "For light polarised along c, the ε₂ of the transitions between bands is already over 1 at 0.3 eV, the lowest energy that is looked at, so no onset is given. A clear window, in which it stays under 1 just above the plasmon, is looked for only where the plasmon lies under 5 eV.", "At 633 nm, depending on the polarisation, it reflects 52% across c and 46% along c, a contrast of 6 points.", "The absorption of a small sphere of it in water has no strong, clear peak between 0.5 and 5 eV, but rises to 50 μm² per μm³ by 5 eV. The sphere's plasmon needs ε₁ near −3.5 and a small ε₂.", "From 5.71 eV to 6.74 eV, ε₁ is negative for one polarisation and positive for another, and that is the widest of several such stretches. But to count as hyperbolic it has to be larger in size than ε₂ in both, and no such range is 0.05 eV wide. Within that stretch it comes nearest at 6.36 eV, where ε is 1.6 + 6.7i across c and −0.93 + 5.7i along c."]}, "run_times": {"this_property": ["r²SCAN single point with independent-particle optics (20 atoms, 256 k-points, 260 bands, k·p interpolation between the k-points): 4.3 min on 4 vCPUs (AMD EPYC)."]}}